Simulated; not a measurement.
{"formula": "Ta3Mn8Al", "space_group": "P3m1", "property": "magnetic moments under pressure", "method": {"name": "r²SCAN, from cells of slightly less and more volume with the shape and atoms relaxed, at 0 K", "program": "dft", "known_error": "In our tests of r²SCAN on three strongly magnetic metals, the net moment's fall with pressure was within 12% of the measured one in two of them, but three times too small in YFe₂, and in 29 crystals whose d ln m/d ln V was 1 or more, another meta-GGA found no magnetic order in half, and typically differed by a factor of two in the rest."}, "notes": ["r²SCAN can give V, Cr or Mn moments that are too large, or that the real metal lacks, and may then make it far too soft. In one test, on ten metals in which a third or more of the atoms were of those elements and had at least 1 μB, three bulk moduli were 24 to 43% below the measured ones, and the rest within 18%.", "The values leave out spin–orbit coupling.", "The remaining notes are on the crystal's structure and ground state.", "r²SCAN can give a metal moments that are too large, or that the real one lacks, and can choose the wrong order."], "caution": "The crystal's structure or ground state is in some doubt; see the notes after the results.", "structure": {"cell": {"a": 4.894, "c": 7.92}, "sites": [["Ta", "1a", 0, 0, 0], ["Ta", "1a", 0, 0, 0.3695], ["Ta", "1b", "1/3", "2/3", 0.5085], ["Mn", "1c", "2/3", "1/3", 0.4262], ["Mn", "1c", "2/3", "1/3", 0.9301], ["Mn", "3d", 0.4944, 0.5056, 0.1796], ["Mn", "3d", 0.8374, 0.1626, 0.6822], ["Al", "1b", "1/3", "2/3", 0.8699]], "relaxed_in": "r²SCAN", "starting_structure": "a calculated one from the Materials Project"}, "values": {"log_moment_slope_with_log_volume": 2.48, "hydrostatic_bulk_modulus_GPa": 124}, "ground_state": {"method": "r²SCAN", "program": "dft", "energy_above_hull_meV_per_atom": 27, "magnetic_order": "antiferromagnetic"}, "notes_on_the_results": {"notes": ["With 2% less and more volume (steps of 0.02 in ln V), and the shape and atoms relaxed, in the same magnetic order, the pressure changes by +2.64 and −2.31 GPa, which is a bulk modulus of 124 GPa. Each 1% of volume changes a by 0.35% and c by 0.29%.", "The integral of the spin density's size, which is 1.82 μB per atom, changes by −4.99% when squeezed and by +4.93% when stretched, so d ln m/d ln V is 2.48.", "The remaining notes are on the crystal's structure and ground state.", "A non-collinear magnetic order, of which none was calculated, is likely to be lower.", "In its magnetic order, a distortion strains the crystal by up to 1.0% and shifts atoms by up to 0.07 Å, which is averaged out in the structure that is given."]}, "run_times": {"this_property": ["r²SCAN relaxation in a fixed cell, 7 runs (24 atoms, 288 k-points, spin-polarised): from 70 s (3 steps) to 5.1 min (5 steps) on 16 vCPUs, summing to 20 min."]}}